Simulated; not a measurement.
{"series": "Ru(CH2CHCHCH2)(PhEt)* → Ru(CH2CHCHCH2)* + PhEt* (PhEt is ethylbenzene, C8H10) on Ru(10-15)", "what_changes": "the layer that covers the face", "about": "These values are gathered from the members' own records, and the series may have further members that aren't given here. A pair of members is compared in the methods that have both. The methods disagree on it if two put it in opposite orders, each by more than any stated margin, and it's otherwise too close to tell if one is within that margin. Signs are counted likewise. A percentage is null where the mean size is within the margin. Agreement between methods doesn't show that they're right.", "quantities": [{"quantity": "the top above the free molecule, in eV", "methods_and_checks": ["Plane-wave PAW DFT. rev-vdW-DF2 made the structures and vibrations, from starts that learned potentials proposed, and r²SCAN+rVV10, optB88-vdW and RPBE are single points on those structures. optB88-vdW is close kin to rev-vdW-DF2, so their agreement shows little. RPBE has no dispersion, so it binds large fragments too weakly, to the slab and to each other. A star marks what is adsorbed. Energies are electronic, with no zero-point energy unless they say so. PET-MAD ran with D3 dispersion. A covered cell keeps its whole layer, and no barrier to getting through that is counted. Against 15 barriers of small molecules on Ru, Rh, Ir and NiAl, derived from measurements (three are those of functionals that match molecular beams, one of them RPBE), the mean absolute error was 0.41 eV (46% of the mean size) in rev-vdW-DF2, 0.50 (55%) in r²SCAN+rVV10, 0.35 (39%) in optB88-vdW and 0.16 (18%) in RPBE. On average rev-vdW-DF2 put the 7 from the gas 0.56 eV (77%) too low, the 5 splittings on the surface 0.29 eV (31%) too low and the 3 recombinations 0.28 eV (22%) too high. In rev-vdW-DF2, 29 differences between them of over 0.2 eV (0.87 on average) were 58% off, and 86% had the right sign. So rev-vdW-DF2 missed our pass mark (0.2 eV and 25%, with differences under 50% off and 85% right in sign). RPBE met it. Trends between faces are barely tested. No measured case had a halogen, a precursor or a large ligand, or was on Mo or a silicide. That check is of clean faces. Among spectators only two values were checked, water's binding among O on Ru and CO's barrier to burning among O on Rh (with 0.44 of a layer, against the measured 0.5), and the mean absolute error was 0.18 eV (20% of the mean size) in rev-vdW-DF2, 0.33 (37%) in r²SCAN+rVV10, 0.18 (21%) in optB88-vdW and 0.27 (30%) in RPBE. These are too few for a pass."], "members": [{"member": "none", "rev-vdW-DF2": -4.9, "r²SCAN+rVV10": -5.38, "optB88-vdW": -4.8, "RPBE": -2.02}, {"member": "PhEt*, 2 in the cell, or 1.2 a nm² (PhEt is ethylbenzene, C8H10)", "note": "Its own record lists doubts.", "rev-vdW-DF2": -4.01, "r²SCAN+rVV10": -4.38, "optB88-vdW": -4.16, "RPBE": -0.74}, {"member": "CO*, 10 in the cell, or 5.9 a nm²", "note": "The saddle's mode hardly changes the reacting Ru–C distance, so it's mainly another motion, such as a turn, a slide or an approach to the slab. Its own record lists doubts.", "rev-vdW-DF2": -3.95, "r²SCAN+rVV10": -4.56, "optB88-vdW": -4.1, "RPBE": 0.13}, {"member": "NH*, 10 in the cell, or 5.9 a nm²", "note": "Its own record lists doubts. ", "rev-vdW-DF2": -1.92, "r²SCAN+rVV10": -2.15, "optB88-vdW": -2.17, "RPBE": 0.82}, {"member": "O*, 10 in the cell, or 5.9 a nm²", "note": "On the lowest proposed path DFT couldn't converge this step's saddle, so the barrier is only an estimate, which may be too high or too low. Its own record lists doubts. ", "rev-vdW-DF2": -2.42, "r²SCAN+rVV10": -2.73, "optB88-vdW": -2.57, "RPBE": 0.72}, {"member": "H*, 20 in the cell, or 11.8 a nm²", "note": "Its own record lists doubts.", "rev-vdW-DF2": -2.87, "r²SCAN+rVV10": -3.31, "optB88-vdW": -2.67, "RPBE": 0.19}], "agreement": {"margin": 0.05, "all methods but RPBE": {"on_each_member's_sign": {"agree": 6, "disagree": 0}, "on_each_pair's_order": {"agree": 14, "disagree": 1}}, "all methods": {"on_each_member's_sign": {"agree": 2, "disagree": 4}, "on_each_pair's_order": {"agree": 14, "disagree": 1}}, "r²SCAN+rVV10 against rev-vdW-DF2": {"on_each_member's_sign": {"agree": 6, "disagree": 0}, "on_each_pair's_order": {"agree": 14, "disagree": 1}, "mean_difference": -0.407, "mean_absolute_difference_as_percent_of_the_mean_size": 12.2, "mean_absolute_difference_in_changes_between_members_as_percent_of_their_mean_size": 12.0}, "optB88-vdW against rev-vdW-DF2": {"on_each_member's_sign": {"agree": 6, "disagree": 0}, "on_each_pair's_order": {"agree": 15, "disagree": 0}, "mean_difference": -0.0667, "mean_absolute_difference_as_percent_of_the_mean_size": 5.0, "mean_absolute_difference_in_changes_between_members_as_percent_of_their_mean_size": 14.5}, "RPBE against rev-vdW-DF2": {"on_each_member's_sign": {"agree": 2, "disagree": 4}, "on_each_pair's_order": {"agree": 15, "disagree": 0}, "mean_difference": 3.19, "mean_absolute_difference_as_percent_of_the_mean_size": 95.5, "mean_absolute_difference_in_changes_between_members_as_percent_of_their_mean_size": 38.3}}}]}